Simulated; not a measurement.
{"formula": "K2PdC2", "space_group": "P-3m1", "property": "band gap", "method": {"name": "HSE06, without phonons or spin–orbit coupling, but for the values that name the coupling", "program": "dft", "known_error": "In our tests on nine compounds of Pd, Pt or Ir without moments, none an oxide, fluoride or chloride, HSE06 missed the measured gap by 0.3 eV on average, either way."}, "structure": {"cell": {"a": 5.113, "c": 5.26}, "sites": [["K", "2d", "1/3", "2/3", 0.2826], ["Pd", "1a", 0, 0, 0], ["C", "2c", 0, 0, 0.38]], "relaxed_in": "r²SCAN", "starting_structure": "a calculated one from the Materials Project"}, "values": {"band_gap_eV": 2.27, "gap_type": "indirect, but nearly direct", "valence_top_at": "A", "conduction_bottom_at": "L", "least_direct_gap_eV": 2.3, "least_direct_gap_at": "L", "band_gap_with_spin_orbit_eV": 2.19}, "measured": ["The measured optical gap is 2.55 eV, at the absorption edge's inflection point, at an unstated temperature, by diffuse reflectance, on a powder, taken here to be of the form with space group P-3m1 (Billetter, thesis, 2010).", "A measured optical gap includes the effect of vibrations, which usually narrow it, by as much as 1 eV in the widest gaps. The exciton's binding lowers it too, and only some calculations include that. It can lie above a calculated one where the gap is indirect or forbidden, or where it is read from a Tauc plot, which depends on the kind of transition that is assumed."], "ground_state": {"method": "r²SCAN", "program": "dft", "energy_above_hull_meV_per_atom": 0, "band_gap_eV": 1.58, "magnetic_order": "none"}, "notes_on_the_results": {"notes": ["The gap with spin–orbit coupling is HSE06's, less the 0.08 eV that the coupling takes from the gap in r²SCAN on this structure."]}, "run_times": {"this_property": ["HSE06 single point with band energies (5 atoms, 5×5×5 k-mesh, bands at 7 k-points): 9 s on 16 vCPUs (AMD EPYC).", "r²SCAN+SOC single point with band energies (5 atoms, 5×5×5 k-mesh, with a search for the band edges over many further k-points): 6 s on 16 vCPUs (AMD EPYC).", "Together these used 4.0 vCPU-minutes.", "Of these, the runs added for a study of the band edges with spin–orbit coupling (methods run: r²SCAN+SOC) used 96 vCPU-seconds.", "A calculation may also rest on runs that weren't added for it."]}}